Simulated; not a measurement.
{"property": "formation energy and charge levels of a defect in a 2D semiconductor or insulator", "host": "monolayer PdSe₂ (pentagonal)", "formula": "PdSe2", "defect": "an adatom of Mo", "symbol": "Mo_ad", "series": ["Adatoms on monolayer PdSe₂, with what is put in changing", "Monolayers with Mo as an adatom, with the host changing"], "method": "Plane-wave PAW DFT in our DFT code, on a free-standing monolayer that repeats only in its plane, with no symmetry and no vibrations. r²SCAN+rVV10 made 182 rough relaxations in a cell of 48 sites at one k-point, from different sites, remade bonds, random moves and net spins, and from the lowest neutral shapes among 120 relaxations in a learned potential. The search had no starts from the learned potential PET-MAD. In 3,051 other cases its starts gave a neutral form over 0.1 eV (4% of a typical gap) below the other first starts' in 1.0%, and such a form of another defect in 2.4%. That test covered only neutral states. r²SCAN+rVV10 relaxed the lowest few at each charge in the main cell of 72 sites at Γ, and HSE06, which has no dispersion here, relaxed the lowest few of those, and each charge's shape at the next. r²SCAN+rVV10 also tried HSE06's lowest. rev-vdW-DF2 relaxed only r²SCAN+rVV10's lowest, or failing that HSE06's. Each of these three functionals has its own lattice, which is held. Forces were brought under 0.025 eV/Å. The charges from −2 to +2 were tried. The screened hybrid is a single point on HSE06's structure. It is r²SCAN with a share of exact exchange that follows the sheet's calculated screening, from 7% at short range to 100% at long range. Spin–orbit coupling is only in the values that name it, which are single points with any moment along the normal. Each listed charge's lowest state in the main cell was tested by our DFT code's search for lower electronic states. A charged cell is corrected to a lone defect by our own form of the dielectric-slab correction (after Komsa and others, Phys. Rev. X 4, 031044), with r²SCAN+rVV10's static polarisabilities and the far atoms' potentials.", "lab_check_and_known_error": "This kind missed its lab check for levels, sites and ionisation energies, and passed it for the type of doping. The levels were measured by tunnelling in Mo and W dichalcogenides on substrates, while these sheets are free, and are themselves uncertain by 0.1 to 0.35 eV. With spin–orbit shifts added, HSE06's one-electron levels missed 21 measured depths by 0.30 eV on average (14% of the gap, against a mark of 10%), mostly by being shallower, and ordered 87% of clearly different pairs rightly. Its charge transition levels missed 12 by 0.29 eV (15%), the screened hybrid's by 0.27 (14%), and both ordered only 55% rightly. HSE06 had the measured type of doping in 24 of 26 cases, and the site, shape or spin in 10 of 14, some of them measured on thicker crystals, and two hosts' ionisation energies missed by 3% on average. Before doubtful measurements were set aside those were 25 of 29, 10 of 15 and, for three hosts, 6%. No formation energy was checked against a measurement. In r²SCAN+rVV10, and mostly in Mo and W dichalcogenides, a cell about twice as large moved formation energies and levels by 0.02 eV on average (under 1% of the mean energy or gap), though a shallow carrier's can move by 0.2. In that functional VASP repeated 49 formation energies to 0.02 eV on average (0.7% of their mean size), and 99 levels to under 0.01 eV (0.3% of the gap). In 59 cases from across this kind, a search with three times the starts found an HSE06 state that was over 0.1 eV lower (4% of a typical gap) at 10 of 195 charges, by up to 0.85 eV, though at none in a Mo or W dichalcogenide.", "definitions": "A defect counts as named while its guests stay near their sites and no other atom leaves its own by most of a bond. Other defects of the same atoms, such as swaps, weren't searched in full. Charge transition levels are thermodynamic, between the lowest shapes and spins found at each charge, and include the weakly screened energy of charging a sheet in vacuum. Of the band gaps, only the screened hybrid's and G₀W₀'s have that energy too, so a level just beyond another method's edge (a negative depth) can be inside a free sheet's gap. The screened hybrid's depths can be a few tenths of an eV too large, as its gap is mostly wider than G₀W₀'s and lacks spin–orbit coupling. A substrate or a dielectric would narrow the gap, and make donors and acceptors shallower. A carrier spreads over the cell if its mean weight on the outer half of the atoms is over 60% of that on all. A charge that is only such a carrier isn't counted, and a method that doesn't hold a charge has no value for its levels. A defect that is positive at mid-gap acts as a donor, and one that is negative as an acceptor, while a neutral one may still be a deep trap. There two charges are given where a level lies within 0.1 eV, and a neutral defect's spread carrier counts as given up. The screening length is 2π times the in-plane polarisability. One-electron levels are Kohn–Sham eigenvalues above that method's valence band, aligned by the far atoms with no charge correction. They're among the ten bands on either side of the last filled one, less those that spread over the cell. Without spin or spin–orbit coupling each holds two electrons. HSE06's solid reservoirs have r²SCAN+rVV10's cells, which are scaled to its own minimum unless they hold layers, chains or molecules. In a limit that is rich in one of the host's elements, the monolayer sets the other's, and no further compound is considered. A method in which the monolayer is unstable against its elements has no such limits. Heights count from the bent sheet, and nearest atoms are in Å from the defect's middle, with z along the normal. Moments are Hirshfeld's. A small v is a vacancy.", "notes": ["HSE06 suits metals poorly, so its formation energies that rest on metallic Pd are less sure, though the levels don't rest on that. In HSE06, r²SCAN+rVV10 and rev-vdW-DF2 that metal has a cohesion of about 3.0, 4.4 and 4.0 eV an atom.", "In HSE06 and r²SCAN+rVV10 neutral Mo_ad is metastable, since the same atoms are lower as another defect, which is described at the end. No barrier between them was calculated, and no other neutral value is of that form.", "Mo_ad(+1) is counted, in r²SCAN+rVV10 and the runs that start from it, with a net spin of 1 μB and another shape. There: One Pd lies 0.32 Å along the normal and 0.99 Å sideways from a site of Pd, with 4 Se at 2.43, 2.49 (×2) and 2.51 Å, 1 Mo at 2.72 Å and 1 Pd at 3.29 Å. One Se lies 1.27 Å outwards and 0.53 Å sideways from a site of Se, with 1 Mo at 2.28 Å and 1 Pd at 2.51 Å. From it, that site's other neighbours are 1 Se at 3.79 Å. One Mo lies 0.55 Å inwards and 0.73 Å sideways from a site of Se, with 4 Se at 2.28, 2.41, 2.44 and 2.58 Å and 3 Pd at 2.72 and 3.06 (×2) Å. Those two sites are 2.45 Å apart. The sheet bends by 0.5 Å across the cell.", "Mo_ad(+1) bends or strains the whole cell, so its energy depends on the cell's size.", "In HSE06 the level to the charge +2 lies well inside the valence band, and isn't listed.", "At the charge -2 the atoms ended in HSE06 as another defect than when neutral, or didn't settle, so the levels and the stable charges leave it out."], "host_values": {"lattice_constants_Å": {"HSE06": [5.681, 5.846], "r²SCAN+rVV10": [5.642, 5.846], "rev-vdW-DF2": [5.678, 5.882]}, "bonds_in_HSE06_Å": {"Se–Se": [2.37], "Pd–Se": [2.43, 2.44]}, "band_gap_eV": {"HSE06": 2.21, "screened hybrid": 2.8, "r²SCAN+rVV10": 1.61, "rev-vdW-DF2": 1.39, "r²SCAN+rVV10 with spin–orbit coupling": 1.6, "G₀W₀ from r²SCAN, on HSE06's structure": 2.54}, "valence_band_from_the_vacuum_eV": {"HSE06": -5.97, "screened hybrid": -6.3, "r²SCAN+rVV10": -5.61, "rev-vdW-DF2": -5.6, "r²SCAN+rVV10 with spin–orbit coupling": -5.61}, "static_screening_length_in_r²SCAN+rVV10_Å": 28.5, "formation_energy_eV_per_formula_unit": {"HSE06": -1.3, "r²SCAN+rVV10": -0.51, "rev-vdW-DF2": -0.38}}, "states": [{"charge": 1, "method": "HSE06", "net_spin_μB": 3, "structure": "One Se lies 1.00 Å outwards and 0.53 Å sideways from a site of Se, with 1 Mo at 2.41 Å and 2 Pd at 2.50 Å. One Se lies 1.01 Å outwards and 0.54 Å sideways from a site of Se, with 1 Mo at 2.41 Å and 2 Pd at 2.50 Å. One Mo lies 0.73 Å inwards and 0.93 Å sideways from a site of Se, with 4 Se at 2.41 (×2), 2.95 and 3.02 Å and 4 Pd at 2.82, 2.85, 2.95 and 2.98 Å. Those two sites are 2.37 Å apart. The sheet bends by 0.6 Å across the cell.", "largest_moments_μB": ["Mo 2.62", "Se -0.07", "Se -0.06", "Pd 0.06", "Pd 0.06", "Pd 0.06"], "Bader_charges_e": ["Se -0.35", "Se -0.35", "Mo +1.13"], "charge_correction_eV": 0.67, "nearest_atoms": ["Se 1.02 -1.04 1.91", "Se -1.04 1.03 -1.93", "Mo 0.02 0.02 -0.02", "Pd -0.16 2.91 -0.55", "Pd 0.15 -2.91 0.51", "Pd -2.80 0.09 -0.41", "Pd 2.81 -0.10 0.43", "Se 1.93 2.17 0.64", "Se -1.94 -2.18 -0.67", "Se 2.32 -3.79 1.22", "Se -2.34 3.78 -1.23", "Se -3.43 2.33 0.29", "Se 3.44 -2.34 -0.27"], "next_states_found": [{"higher_by_eV": {"HSE06": 0.32}, "net_spin_μB": 1, "structure": "One Se lies 1.42 Å outwards and 0.79 Å sideways from a site of Se, with 1 Mo at 2.27 Å and 1 Pd at 2.51 Å. From it, that site's other neighbours are 1 Pd at 3.89 Å and 1 Se at 4.09 Å. One Mo lies 0.30 Å inwards and 0.82 Å sideways from a site of Se, with 3 Se at 2.27, 2.37 and 2.62 Å and 4 Pd at 2.39, 2.86, 3.05 and 3.48 Å. The sheet bends by 0.2 Å across the cell."}, {"higher_by_eV": {"HSE06": 0.4}, "net_spin_μB": 1, "structure": "One Pd lies 0.56 Å along the normal and 1.03 Å sideways from a site of Pd, with 4 Se at 2.48 (×2), 2.50 and 2.53 Å and 1 Mo at 2.71 Å. One Se lies 1.30 Å outwards and 0.45 Å sideways from a site of Se, with 1 Mo at 2.25 Å and 1 Pd at 2.52 Å. From it, that site's other neighbours are 1 Se at 3.74 Å. One Mo lies 0.51 Å inwards and 0.78 Å sideways from a site of Se, with 4 Se at 2.25, 2.40, 2.46 and 2.62 Å and 3 Pd at 2.71 and 3.09 (×2) Å. Those two sites are 2.44 Å apart. The sheet bends by 0.4 Å across the cell."}]}, {"charge": 0, "method": "HSE06", "net_spin_μB": 0, "structure": "One Se lies 1.43 Å outwards and 0.69 Å sideways from a site of Se, with 1 Mo at 2.26 Å and 1 Pd at 2.58 Å. From it, that site's other neighbours are 1 Pd at 3.90 Å and 1 Se at 4.08 Å. One Mo lies 0.41 Å inwards and 0.70 Å sideways from a site of Se, with 3 Se at 2.26, 2.38 and 2.56 Å and 3 Pd at 2.37, 2.91 and 2.96 Å. The sheet bends by 0.2 Å across the cell.", "Bader_charges_e": ["Se -0.38", "Mo +1.13"], "nearest_atoms": ["Se 0.29 -0.54 2.04", "Mo -0.29 0.54 0.15", "Pd 0.37 -2.30 0.15", "Pd -2.62 0.52 -0.34", "Se 1.28 1.32 -1.45", "Se -1.68 2.62 0.70", "Pd 0.44 3.37 -0.30", "Se -1.92 -3.02 0.74", "Pd 3.22 0.54 -0.14", "Se 2.57 -1.71 -0.73", "Se -3.08 -1.76 -0.91"], "next_states_found": [{"higher_by_eV": {"HSE06": 0.13}, "net_spin_μB": 2, "structure": "One Se lies 1.01 Å outwards and 0.57 Å sideways from a site of Se, with 1 Mo at 2.40 Å and 2 Pd at 2.50 Å. One Se lies 0.91 Å outwards and 0.45 Å sideways from a site of Se, with 1 Mo at 2.40 Å and 2 Pd at 2.47 and 2.49 Å. One Mo lies 0.59 Å inwards and 1.02 Å sideways from a site of Se, with 4 Se at 2.40 (×2), 2.47 and 3.21 Å and 4 Pd at 2.76, 2.88, 2.95 and 3.16 Å. Those two sites are 2.37 Å apart. The sheet bends by 0.7 Å across the cell."}, {"higher_by_eV": {"HSE06": 0.15}, "net_spin_μB": 2, "structure": "One Se lies 1.53 Å outwards and 0.95 Å sideways from a site of Se, with 1 Mo at 2.29 Å and 1 Pd at 2.50 Å. From it, that site's other neighbours are 1 Pd at 3.99 Å and 1 Se at 4.24 Å. One Mo lies 0.10 Å inwards and 0.79 Å sideways from a site of Se, with 3 Se at 2.29 and 2.40 (×2) Å and 4 Pd at 2.52, 2.92, 3.09 and 3.37 Å. Of the host's atoms, these have drawn apart: Se–Se from 2.37 to 3.19 Å. The sheet bends by 0.3 Å across the cell."}]}, {"charge": -1, "method": "HSE06", "net_spin_μB": 1, "structure": "One Se lies 1.51 Å outwards and 0.83 Å sideways from a site of Se, with 1 Mo at 2.29 Å and 1 Pd at 2.54 Å. From it, that site's other neighbours are 1 Pd at 4.00 Å and 1 Se at 4.24 Å. One Mo lies 0.28 Å inwards and 0.72 Å sideways from a site of Se, with 3 Se at 2.29, 2.39 and 2.44 Å and 4 Pd at 2.51, 2.96, 2.98 and 3.37 Å. The sheet bends by 0.3 Å across the cell.", "largest_moments_μB": ["Mo 0.98", "Se -0.07"], "Bader_charges_e": ["Se -0.48", "Mo +1.11"], "charge_correction_eV": 0.69, "nearest_atoms": ["Se 0.25 0.61 -2.23", "Mo -0.25 -0.61 -0.36", "Pd 0.26 2.32 -0.35", "Se 1.17 -1.36 1.41", "Se -1.68 -2.54 -0.84", "Pd -2.71 -0.62 0.16", "Pd 0.33 -3.43 0.34", "Se -2.02 3.01 -0.94", "Pd 3.09 -0.60 0.08", "Se 2.41 1.66 0.62", "Se -3.15 1.70 0.69"]}], "lowest_neutral_shapes_of_the_search": [{"method": "r²SCAN+rVV10, roughly, in the small cell", "above_the_lowest_eV": 0.0, "net_spin_μB": 0, "structure": "One Se lies 1.41 Å outwards and 0.80 Å sideways from a site of Se, with 1 Mo at 2.29 Å and 1 Pd at 2.55 Å. From it, that site's other neighbours are 1 Pd at 3.98 Å and 1 Se at 4.10 Å. One Mo lies 0.41 Å inwards and 0.73 Å sideways from a site of Se, with 3 Se at 2.29, 2.38 and 2.48 Å and 4 Pd at 2.38, 2.92 (×2) and 3.44 Å. The sheet bends by 0.2 Å across the cell."}, {"method": "r²SCAN+rVV10, roughly, in the small cell", "above_the_lowest_eV": 0.18, "net_spin_μB": 2, "structure": "One Se lies 1.48 Å outwards and 1.05 Å sideways from a site of Se, with 1 Mo at 2.30 Å and 1 Pd at 2.51 Å. From it, that site's other neighbours are 1 Pd at 4.06 Å and 1 Se at 4.23 Å. One Mo lies 0.18 Å inwards and 0.78 Å sideways from a site of Se, with 3 Se at 2.30, 2.39 and 2.42 Å and 4 Pd at 2.51, 2.91, 3.04 and 3.28 Å. Of the host's atoms, these have drawn apart: Se–Se from 2.39 to 3.18 Å. The sheet bends by 0.2 Å across the cell."}, {"method": "r²SCAN+rVV10, roughly, in the small cell", "above_the_lowest_eV": 0.21, "net_spin_μB": 0, "structure": "One Se lies 1.30 Å outwards and 0.58 Å sideways from a site of Se, with 1 Mo at 2.29 Å and 1 Pd at 2.51 Å. From it, that site's other neighbours are 1 Se at 3.84 Å and 1 Pd at 4.33 Å. One Mo lies 0.56 Å inwards and 0.64 Å sideways from a site of Se, with 4 Se at 2.29, 2.40 (×2) and 2.58 Å and 3 Pd at 2.73, 3.02 and 3.06 Å. Of the host's atoms, these have drawn together: Pd–Se from 3.58 to 2.60 Å. Of the host's atoms, these have drawn apart: Pd–Se from 2.44 to 3.09 Å. The sheet bends by 0.5 Å across the cell."}, {"method": "r²SCAN+rVV10, roughly, in the small cell", "above_the_lowest_eV": 0.3, "net_spin_μB": 2, "structure": "One Se lies 1.18 Å outwards and 0.62 Å sideways from a site of Se, with 1 Mo at 2.41 Å and 2 Pd at 2.49 and 2.52 Å. From it, that site's other neighbours are 1 Se at 4.77 Å. One Mo lies 0.37 Å inwards and 1.01 Å sideways from a site of Se, with 4 Se at 2.41 (×2), 2.47 and 3.20 Å and 4 Pd at 2.74, 2.89 (×2) and 3.13 Å. The sheet bends by 0.6 Å across the cell."}], "the_same_neutral_atoms_as_another_defect": {"lower_by_eV": {"HSE06": 0.21, "r²SCAN+rVV10": 0.15}, "method": "HSE06", "net_spin_μB": 0, "structure": "One Se lies 1.82 Å outwards and 0.78 Å sideways from a site of Se, with 1 Mo at 2.21 Å. From it, that site's other neighbours are 2 Pd at 3.64 and 3.79 Å and 1 Se at 3.89 Å. One Mo lies 0.32 Å inwards and 0.21 Å sideways from a site of Se, with 3 Se at 2.21, 2.38 and 3.25 Å and 3 Pd at 2.44 (×2) and 3.38 Å. The sheet bends by 0.2 Å across the cell."}, "run_times": ["r²SCAN+rVV10 single point in our DFT code (48 atoms): 26 s on 4 vCPUs (AMD EPYC).", "r²SCAN+rVV10 rough relaxations of the search, up to eight in turn, in our DFT code, 36 runs (49 atoms): 203 to 3,719 s each on 4 vCPUs (AMD EPYC 9755).", "relaxations with a learned potential, and not DFT (49 atoms): 11 s on one shared H100.", "r²SCAN+rVV10 single point in our DFT code, 7 runs (72 to 73 atoms): 30 to 182 s each on 16 vCPUs (AMD EPYC, AMD EPYC 9755).", "r²SCAN+rVV10 relaxation in our DFT code, 20 runs (73 atoms): 116 to 579 s each on 16 vCPUs (AMD EPYC 9755, Intel Xeon 6975P-C).", "HSE06 single point in our DFT code (72 atoms): 16 s on one H200.", "HSE06 relaxation in our DFT code, 21 runs (73 atoms): 15 to 59 s each on one H100.", "r²SCAN+rVV10 search for a lower electronic state in our DFT code, 8 runs (73 atoms): 336 to 945 s each on 16 vCPUs (AMD EPYC 9755).", "HSE06 search for a lower electronic state in our DFT code, 8 runs (73 atoms): 31 to 99 s each on one H100.", "screened hybrid single point in our DFT code (72 atoms): 26 s on one H200.", "screened hybrid single point with a search for a lower electronic state in our DFT code, 5 runs (73 atoms): 51 to 83 s each on one H100.", "rev-vdW-DF2 single point in our DFT code (72 atoms): 23 s on 16 vCPUs (AMD EPYC).", "rev-vdW-DF2 relaxation with a search for a lower electronic state in our DFT code, 5 runs (73 atoms): 129 to 349 s each on 16 vCPUs (AMD EPYC 9755).", "r²SCAN+rVV10 spin–orbit single point in our DFT code (72 atoms): 11 s on one H200.", "r²SCAN+rVV10 spin–orbit single point with a search for a lower electronic state in our DFT code, 5 runs (73 atoms): 18 to 27 s each on one H100."]}